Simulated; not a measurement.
{"formula": "Ca4RhO6", "space_group": "R-3c", "property": "lattice thermal conductivity", "of": {"temperature_K": 600}, "method": {"name": "the phonons' Boltzmann equation with three-phonon, four-phonon and isotope scattering but none by electrons or spins, and wave-like tunnelling between branches, on forces from r²SCAN", "program": "The DFT code, phono3py 4.13 and FourPhonon 1.3, with our own scripts for the force constants", "known_error": "In our test on six metals, against the lattice's part in published calculations that have the electrons' scattering, three came within 15% and three were about 2 to 4 times too high, and four carbides and nitrides that we checked for their high values were 4 to 9 times too high."}, "notes": ["The crystal is taken as perfectly ordered, and any mixing of its elements on one kind of site, as in a solid solution, would usually lower the conductivity, and greatly if their masses differ widely.", "The conductivity is a mean over directions, for the perfect lattice as it is at 0 K, whether or not that survives to this temperature.", "The force constants were fitted to the forces in 32 randomly displaced supercells, without the long-range forces of Born charges, which need a gap.", "In r²SCAN the crystal has no gap, or one of under 0.1 eV. Heat that electrons carry, which is most of a good metal's, is left out, and so is their scattering of phonons. In our test, InAs, InSb and black phosphorus, whose calculated gaps are under 0.1 eV, came within 13% of their measured conductivities. Cu, TiC and θ-TaN came within 15% of the lattice's part in published calculations that have that scattering, but W was 4 times as high. Al was about 2 to 3.5 times as high as published even without it. TiN, HfN, TaC and NbC, which were checked for their high values, were 4 to 9 times as high as published lattice parts.", "The strongest bonds set the cubic forces' share, which says little of a loosely held atom.", "The carriers' medians are weighted by the heat that each mode carries, and that of the free path needn't be the product of the other two. These medians follow whichever modes still carry the heat, so more scattering can raise them.", "Branches are counted from the lowest at each wavevector.", "The phonons' mesh has 375 wavevectors, and a listed mode's share of the heat is that of all its equivalent wavevectors together. The modes nearest Γ also stand for the longer waves that the mesh misses, so their shares, and those of the lowest frequencies, depend on the mesh. The four-phonon rates are sampled at random, so the lifetime and share of a mode that is scattered mostly that way can be far off.", "Tunnelling between branches is in the conductivity, and is left out of the shares of the heat and of the medians.", "An element's sites are numbered in the order in which the structure lists them.", "The heat capacity and the diffusivity too are the vibrations' alone.", "The supercells' electrons are smeared by 0.2 eV, which weakens any anomaly that comes from the Fermi surface.", "Wavevectors q are in the reciprocal axes of the conventional cell.", "The remaining notes are on the crystal's structure and ground state.", "Without a U, r²SCAN can turn an insulating oxide or halide with moments into a metal.", "r²SCAN can give a metal moments that are too large, or that the real one lacks, and can choose the wrong order."], "caution": "Some of these results are doubtful; see the notes after them.", "structure": {"cell": {"a": 9.282, "c": 11.134}, "sites": [["Ca", "6a", 0, 0, 0.25], ["Ca", "18e", 0.364, 0, 0.25], ["Rh", "6b", 0, 0, 0], ["O", "36f", 0.0315, 0.1911, 0.3961]], "relaxed_in": "r²SCAN", "starting_structure": "a calculated one from the Alexandria database"}, "values": {"conductivity_W_per_m_K": 2.4, "conductivity_by_axis_W_per_m_K": {"a": 2.1, "b": 2.1, "c": 3.2}, "isotopically_pure_conductivity_W_per_m_K": 2.4, "conductivity_in_100_nm_grains_W_per_m_K": 2.2, "conductivity_by_axis_within_one_100_nm_grain_W_per_m_K": {"a": 1.9, "b": 1.9, "c": 2.9}, "frequency_below_which_heat_is_carried_in_100_nm_grains_cm-1": {"50%": 94, "90%": 302}, "percent_of_heat_by_the_lowest_three_branches_in_100_nm_grains": 62, "lattice_thermal_diffusivity_mm2_per_s": 0.78, "isochoric_heat_capacity_MJ_per_m3_K": 3.12, "heat_carriers": {"median_free_path_nm": 6.6, "median_speed_km_per_s": 3.4, "median_lifetime_ps": 1.7, "percent_of_heat_capacity_that_carries_half_the_heat": 1.0}, "frequency_below_which_heat_is_carried_cm-1": {"50%": 87, "90%": 286}, "percent_of_heat_by_frequency_cm-1": {"0 to 50": 22, "50 to 100": 38, "100 to 150": 18, "150 to 200": 7, "200 to 250": 3, "250 to 300": 3, "300 to 350": 2, "350 to 400": 1, "400 to 450": 0, "450 to 500": 1, "over 500": 4}, "percent_of_heat_by_branch": {"1": 19, "2": 22, "3": 25, "4": 6, "5": 3, "6": 2, "7 to 66": 23}, "modes_that_carry_the_most_heat": [{"branch": 3, "at": "q = (1/5, 0, 0)", "equivalent_wavevectors": 6, "frequency_cm-1": 52, "speed_km_per_s": 6.1, "lifetime_ps": 5.1, "percent_of_heat": 5.1}, {"branch": 3, "at": "q = (0, 0, 1/5)", "equivalent_wavevectors": 2, "frequency_cm-1": 46, "speed_km_per_s": 7.6, "lifetime_ps": 10, "percent_of_heat": 3.8}, {"branch": 3, "at": "q = (0, 1/5, 1/5)", "equivalent_wavevectors": 6, "frequency_cm-1": 68, "speed_km_per_s": 6.6, "lifetime_ps": 3.2, "percent_of_heat": 3.0}, {"branch": 2, "at": "q = (1/5, 0, 0)", "equivalent_wavevectors": 6, "frequency_cm-1": 33, "speed_km_per_s": 4.0, "lifetime_ps": 6.8, "percent_of_heat": 2.9}, {"branch": 3, "at": "q = (1/5, 0, 1/5)", "equivalent_wavevectors": 6, "frequency_cm-1": 70, "speed_km_per_s": 6.7, "lifetime_ps": 3.0, "percent_of_heat": 2.8}, {"branch": 1, "at": "q = (1/5, 0, 0)", "equivalent_wavevectors": 6, "frequency_cm-1": 25, "speed_km_per_s": 3.0, "lifetime_ps": 11, "percent_of_heat": 2.8}, {"branch": 2, "at": "q = (0, 1/5, 1/5)", "equivalent_wavevectors": 6, "frequency_cm-1": 40, "speed_km_per_s": 3.9, "lifetime_ps": 7.0, "percent_of_heat": 2.3}, {"branch": 2, "at": "q = (1/5, 0, 1/5)", "equivalent_wavevectors": 6, "frequency_cm-1": 40, "speed_km_per_s": 3.9, "lifetime_ps": 7.1, "percent_of_heat": 2.3}], "heat_capacity_weighted_anharmonic_linewidth_percent_of_frequency": 4.9, "cubic_forces_at_classical_thermal_displacements_percent_of_harmonic": 20, "four_phonon_percent_of_heat_carrying_phonons_scattering": 15, "tunnelling_percent_of_conductivity": 27}, "ground_state": {"method": "r²SCAN", "program": "dft", "energy_above_hull_meV_per_atom": 15, "magnetic_order": "ferromagnetic", "kind_of_order_is_decided_in_this_method": false}, "notes_on_the_results": {"notes": ["The forces are those of the ferromagnetic state that was calculated, at 0 K. Its spins then have less symmetry than the crystal, so the fit averages the force constants over their domains, and misses the harmonic forces by 2.7%. Heat that the spins carry is left out, and so is their scattering of phonons. That scattering would lower the lattice's part, above all where the spins are disordered.", "The conductivity would be 15% higher without four-phonon scattering, and unchanged in the relaxation-time approximation.", "Our own correction for the longest sound waves, which phono3py's mesh samples poorly, gives 9% of the conductivity.", "The grains' walls are taken to scatter every phonon. The conductivity in grains includes 0.66 W/(m K) of tunnelling, which was calculated again with the walls' scattering added to the modes' widths. The values by axis within one grain include tunnelling.", "Tunnelling isn't calculated again for the mean values without four-phonon scattering and with one isotope of each element, but is held at 0.66 W/(m K).", "By the fitted force constants, the lowest optical mode at Γ is 117 cm⁻¹, moving the atoms mostly perpendicular to c, with 71% of its kinetic energy on Ca (46% on Ca1 and 25% on Ca2) and 29% on O; and the lowest mode of the waves that double the cell, at q = (1/2, 0, 1/2), is 76 cm⁻¹, moving the atoms mostly perpendicular to c, with 47% of its kinetic energy on Ca (30% on Ca2 and 17% on Ca1), 29% on O and 24% on Rh. A mode can be low because its atoms are heavy, so these shares needn't show which atom is held most loosely.", "At 600 K its phonons are strongly damped. Heat then also shifts their frequencies, which is left out, and can change the value by a third or more.", "A separate calculation of its harmonic spectrum, by frozen waves, found no imaginary mode at its own wavevectors.", "The remaining notes are on the crystal's structure and ground state.", "The magnetic order is undecided, since the lowest states are too close to rank with confidence.", "A distortion to a lower symmetry strains the crystal by up to 0.9% and shifts atoms by up to 0.03 Å, which is averaged out in the structure that is given.", "The ground state leaves out spin–orbit coupling, which is strong on Rh, and can change or remove the moments, and with them the order and any gap."]}, "run_times": {"this_property": ["Drawing of randomly displaced supercells: 3 s on 4 vCPUs (AMD EPYC).", "r²SCAN single point, 34 runs (spin-polarised): from 3.1 min (132 atoms, 16 k-points) to 11 min (220 atoms, 12 k-points) on 16 vCPUs (AMD EPYC), summing to 4.2 h.", "r²SCAN single point, 2 runs (220 atoms, 32 k-points, spin-polarised): 12 to 21 min each on 32 vCPUs (Intel Xeon).", "phono3py and FourPhonon, phonon Boltzmann transport with three-phonon scattering and randomly sampled four-phonon processes, after a fit of force constants to given forces (22 atoms, 375 three-phonon q-points): 6.1 min on 16 vCPUs (AMD EPYC).", "Together these used 87 vCPU-hours."]}}